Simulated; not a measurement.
{"step": "CH2CCHCCH2* → CH2CCH* + CH2C*", "face": "Al₃Sc(111)", "about": "Part of a network of reactions for the thermal atomic layer deposition of Al3Sc on itself. The slab was cut from the crystal at rev-vdW-DF2's lattice (a = 4.094 Å), and is 7.3 Å thick, with its lowest 50% of atoms held and Al and Sc outermost. In rev-vdW-DF2 it had the lowest surface energy of 9 endings of 5 low-index faces that aren't polar, each in its smallest cell, at chemical potentials midway between those of the film's equilibria with its two neighbouring solids. In rev-vdW-DF2's tests of this slab with Cl, CO and an adatom, a finer k-mesh than the energies' moved an energy of adsorption by up to 0.03 eV (2.3%), a wider cell (where the site was the same) by 0.04 eV (2.8%), and more held layers by 0.11 eV (7.6%), where the percentages are of those energies' mean size.", "method": "Plane-wave PAW DFT in our DFT code. rev-vdW-DF2 made the structures and vibrations, from starts that learned potentials proposed, and r²SCAN+rVV10, optB88-vdW and RPBE are single points on those structures. optB88-vdW is close kin to rev-vdW-DF2, so their agreement shows little, and RPBE has no dispersion, so it binds large fragments too weakly. A star marks what is adsorbed. Each fragment is alone in its cell on a clean face, where a film that grows is crowded and rough. Energies are electronic, with no zero-point energy unless they say so. The slab is Al48Sc16, with its lowest 32 atoms held, in a cell of 1.16 nm² by 22.5 Å, with a dipole correction. Its k-mesh is 2×2 shifted for structures and 3×3 shifted for energies, which are extrapolated from a Gaussian smearing of 0.2 eV. Each energy had a search for lower electronic states. rev-vdW-DF2's also tested for a magnet, and the other methods have spin only where it found one. Wavenumbers are with the slab held still, so by the reduced mass the stretch of a bond to one of its atoms is too low, by up to about half where that atom is much the lighter. Reactants and products are each at their lowest found, and apart, from runs that aren't among those timed here. Atoms count as bonded within 1.22 times the sum of their covalent radii plus 0.1 Å, and hollows of different stacking aren't told apart.", "search": "The learned potential PET-MAD began 18 scans and 40 guesses with the bonds half made, and refined the lowest, which it also tried at 24 other places. Another learned potential climbed from 32 copies of the lowest tops. DFT tried 2 of the lowest paths, and a lower one may exist. Moves between sites and conformers are taken to be faster than the step. One calculator jumped between all these structures, which is the likely cause of any warning on its trajectory's energy.", "known_errors": ["Against 15 barriers of small molecules on Ru, Rh, Ir and NiAl, derived from measurements (three are those of functionals that match molecular beams, one of them RPBE), the mean absolute error was 0.41 eV (46% of the mean size) in rev-vdW-DF2, 0.50 (55%) in r²SCAN+rVV10, 0.35 (39%) in optB88-vdW and 0.16 (18%) in RPBE. On average rev-vdW-DF2 put the 7 from the gas 0.56 eV (77%) too low, the 5 splittings on the surface 0.29 eV (31%) too low and the 3 recombinations 0.28 eV (22%) too high. In rev-vdW-DF2, 29 differences between them of over 0.2 eV (0.87 on average) were 58% off, and 86% had the right sign. So rev-vdW-DF2 missed our pass mark (0.2 eV and 25%, with differences under 50% off and 85% right in sign). RPBE met it. Trends between faces are barely tested. No measured case had a halogen, a precursor or a large ligand, or was on Mo or a silicide.", "A random 162 steps were searched again on PET-MAD alone, about three times as hard and from another seed. In rev-vdW-DF2 its top was over 0.1 eV lower (about 14% of a typical barrier) in 24, and that much higher in 11. Only 10 of the lower ones were converged saddles that lead to the products, and those were at most 0.5 eV lower.", "As a test of the program alone, VASP made r²SCAN+rVV10 single points on the same structures for 1099 steps of smaller fragments without spin. Its barriers differed from our DFT code's by a mean 0.004 eV (0.6% of their mean size), and by at most 0.03."], "outcome": "The top is a saddle that was converged on DFT's forces, with a negative curvature along its mode. DFT relaxations from its two sides gave the structures before and after it. Those could stop at 0.05 eV/Å, so either may be a shelf and no true minimum.", "top_above_the_reactants_eV": {"rev-vdW-DF2": 1.09, "r²SCAN+rVV10": 1.2, "optB88-vdW": 1.05, "RPBE": 1.18, "range": "0.15 eV, 13% of their mean size (0.15 eV without RPBE)"}, "reaction_energy_eV": {"rev-vdW-DF2": 0.2, "r²SCAN+rVV10": 0.21, "optB88-vdW": 0.11, "RPBE": 0.19, "range": "0.10 eV, 56% of their mean size (0.10 eV without RPBE)", "signs": "agree"}, "rates": {"about": "By transition-state theory, at kT/h over the highest in free energy of the top and the two sides, with no tunnelling, diffusion or count of equivalent paths. Where two fragments meet, a constant is per site, and is to be multiplied by both coverages. The adsorbate's atoms vibrate harmonically on a rigid slab, with imaginary modes and those under 50 cm⁻¹ raised to that, which understates the entropy of what is loosely bound.", "°C": [200, 300, 400], "forward": {"rev-vdW-DF2_zero_point_change_to_the_top_eV": -0.1, "rev-vdW-DF2_prefactor_over_the_top_at_300_°C_per_s": "2.0e+13", "log10_rate_constant_per_s": {"rev-vdW-DF2": [2.6, 4.6, 6.0], "r²SCAN+rVV10": [1.5, 3.7, 5.2], "optB88-vdW": [3.1, 5.0, 6.3], "RPBE": [1.8, 3.9, 5.3], "range": [1.6, 1.3, 1.1], "range_without_RPBE": [1.6, 1.3, 1.1]}}, "backward": {"rev-vdW-DF2_zero_point_change_to_the_top_eV": -0.04, "rev-vdW-DF2_prefactor_over_the_top_at_300_°C_per_s": "5.8e+12", "log10_rate_constant_per_s": {"rev-vdW-DF2": [3.5, 5.2, 6.3], "r²SCAN+rVV10": [2.6, 4.4, 5.7], "optB88-vdW": [3.1, 4.8, 6.0], "RPBE": [2.6, 4.4, 5.7], "range": [0.9, 0.8, 0.6], "range_without_RPBE": [0.9, 0.8, 0.6]}}}, "in_rev-vdW-DF2": {"apart": {"CH2CCHCCH2*": "C to 1 Al and 1 Sc (×2); C to 1 Sc; C to 2 Al and 1 Sc; C to 1 Al", "CH2CCH*": "C to 1 Al and 1 Sc (×3)", "CH2C*": "C to 2 Al and 1 Sc"}, "along_the_path": {"before": {"eV_against_the_top_on_the_structures_mesh": -0.96, "parting_C4–C5_Å": 1.47, "bonded": "C to 1 Sc (×2); C to 1 Al and 1 Sc (×2); C to 1 Al"}, "top": {"eV_against_the_top_on_the_structures_mesh": 0.0, "parting_C4–C5_Å": 2.13, "bonded": "C to 1 Sc; C to 2 Al and 1 Sc; C to 1 Al and 1 Sc (×3)"}, "after": {"eV_against_the_top_on_the_structures_mesh": -0.53, "parting_C4–C5_Å": 3.1, "bonded": "C to 2 Al and 1 Sc; C to 1 Al and 1 Sc (×3)"}}, "at_the_top": {"bonds_to_the_slab_Å": {"C1–Sc(s)": [2.52], "C4–Al(s)": [2.03, 2.04], "C4–Sc(s)": [2.31], "C5–Al(s)": [2.04], "C5–Sc(s)": [2.51], "C7–Al(s)": [2.0], "C7–Sc(s)": [2.32], "C8–Al(s)": [2.49], "C8–Sc(s)": [2.53]}, "own_bonds_Å": {"C1–C4": 1.39, "C5–C7": 1.4, "C7–C8": 1.43}, "bader_charge_e": -3.23, "bader_charges_e": {"C1": -0.2, "C4": -1.3, "C5": -0.66, "C7": -0.73, "C8": -0.41}, "work_function_eV": {"clean": 4.43, "with_it": 4.22}, "d_band_centre_of_the_bonded_atoms_when_clean_eV": 1.95, "largest_move_of_a_slab_atom_Å": 0.28, "wavenumbers_cm-1": "249i 148 180 185 210 260 301 359 406 430 474 504 561 648 758 776 853 965 1002 1034 1116 1266 1338 1417 1435 2908 2945 2961 2983 3044", "structure_Å": "C1 0.00 0.00 2.18; H2 -0.39 0.87 2.72; H3 0.80 -0.54 2.70; C4 -0.71 -0.57 1.13; C5 -1.29 -2.58 1.50; H6 -0.69 -2.86 2.39; C7 -2.66 -2.82 1.41; C8 -3.40 -3.93 1.91; H9 -4.47 -3.78 2.10; H10 -2.96 -4.64 2.63; Sc(s) 0.96 0.44 -0.11; Al(s) -2.04 0.50 0.00; Al(s) -0.23 -2.07 -0.16; Sc(s) -1.91 -4.43 -0.08; Al(s) -3.53 -1.84 -0.11; Al(s) -4.79 -4.61 -0.04"}}, "run_times": ["a search for a fragment's poses with the learned potential PET-MAD (74 atoms): 480 s on 16 vCPUs (AMD EPYC).", "a search for a step's saddles with the learned potential PET-MAD (74 atoms): 467 s on 16 vCPUs (Intel Xeon).", "rev-vdW-DF2 search for a saddle and its ends in our DFT code, with the learned potential PET-MAD choosing the steps (74 atoms): 313 s on 16 vCPUs (AMD EPYC).", "rev-vdW-DF2 relaxation of a slab in our DFT code (64 atoms): 17 s on 16 vCPUs (AMD EPYC).", "rev-vdW-DF2 single point on a slab in our DFT code, with a search for lower electronic states, 3 runs (64 to 74 atoms): 12 to 134 s each on 16 vCPUs (AMD EPYC).", "r²SCAN+rVV10 single point on a slab in our DFT code, with a search for lower electronic states, 2 runs (64 to 74 atoms): 69 to 123 s each on 16 vCPUs (AMD EPYC, Intel Xeon).", "optB88-vdW single point on a slab in our DFT code, with a search for lower electronic states, 2 runs (64 to 74 atoms): 23 to 29 s each on 16 vCPUs (AMD EPYC).", "RPBE single point on a slab in our DFT code, with a search for lower electronic states, 2 runs (64 to 74 atoms): 25 to 51 s each on 16 vCPUs (AMD EPYC, Intel Xeon).", "searches for saddles and their ends with a learned potential, and not DFT (74 atoms): 20 s on one shared H100.", "rev-vdW-DF2 force constants of an adsorbate by finite differences in our DFT code, 2 runs (74 atoms): 330 to 516 s each on 16 vCPUs (Intel Xeon)."]}